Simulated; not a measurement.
{"material": "amorphous SiO₂/largely crystalline HfO₂ with an oxide layer of 75% Li and 25% Na", "family": "dipole layers between amorphous silica and largely crystalline hafnia", "design": {"dopant": "Li", "codopant": "Na", "share": 25}, "added_cations_1e14_per_cm2": {"Li": 5.44, "Na": 1.81}, "method": "Learned potentials made this structure. NEP89 quenched the two films, and PET-MAD relaxed them, and then, with every mass set to 25 u, melted the middle of the stack at 5000 K, held it at 3200 K for 4.5 ps, cooled it to 1400 K in 9 ps and then to 100 K, and relaxed it. r²SCAN at 500 eV (PAW, Γ point, dipole correction) then relaxed it for up to 12 steps, towards 0.12 eV/Å. Atoms tagged 0 stayed where the potentials put them, and those tagged 2 moved as one body. The undoped stacks' and crystalline oxides' values were calculated beforehand in the DFT code, with the same PAW files. A threshold shift is the vacuum step of a blank, which is the same stack with a layer of HfO₂, less this stack's.", "check_against_measurements": "This method missed its check: for six elements, differences between mean shifts were 0.32 V off, where 0.25 was allowed and predicting no change gives 0.44. That supports a large change's direction, and not its size. The other quantities are unchecked. No measured shift was compared for Li. No measured shift was compared for Na.", "limits": "There is no silicon channel, gate metal or fixed charge, and the layer was put at the interface by hand. The potentials have no explicit long-range electrostatics. PET-MAD's energies favour large dipoles more than r²SCAN's do, so it probably exaggerates differences between layers. The slab's free faces can set its gap. The melt's height is fixed by an assumed volume for each oxide, which the added thickness mostly repeats.", "note": "This is one small glass. Its step scatters from glass to glass by 0.6 to 1.2 V, depending on the layer, so only the mean of many is a prediction. A state's shares are as the DFT code divides it among the atoms, and another division would give other shares.", "zero_of_the_shifts": "The blank only adds HfO₂ to HfO₂, which should shift nothing, yet its vacuum step lies 0.26 ± 0.05 V from that of the stack with no layer, for an unknown cause. So the zero of these shifts is unsure by about that much, and those from the blank were mostly more negative than the measured ones.", "threshold_shift_of_all_cells_V": {"mean": -1.028, "standard_error": 0.078, "cells": 127, "mean_from_the_stack_with_no_layer": -0.762}, "r2SCAN": {"vacuum_step_hafnia_less_silica_eV": -1.94, "slab_gap_eV": 3.599, "highest_filled_state_shares": {"Si": 0.04, "O": 0.93, "Hf": 0.0, "Li": 0.02, "Na": 0.01}, "lowest_empty_state_shares": {"Si": 0.0, "O": 0.4, "Hf": 0.6, "Li": 0.0, "Na": 0.0}, "threshold_shift_V": 0.46, "largest_force_left_eV_per_angstrom": 0.083, "dopants": {"Li": {"effective_coordination_number": 3.12, "oxygen_bond_angstrom": 1.909, "share_of_its_oxygens_on_Si": 0.88, "share_of_its_oxygens_on_Hf": 0.38}, "Na": {"effective_coordination_number": 4.23, "oxygen_bond_angstrom": 2.455, "share_of_its_oxygens_on_Si": 0.88, "share_of_its_oxygens_on_Hf": 0.25}}, "Si_O_Si_bridges": 42, "oxygens_on_one_Si": 12, "O_O_bonds": 0}, "structure_from_the_learned_potentials": {"cell_angstrom": [10.5, 10.5, 28.0], "elements": "Si O Si O O O O O O Si O O Si O O O Si O O O Si O O O Si O O O O O Si O Si Si Si Si Si Si O O O O O Si Si O O O Si O O Si O Si Si O O Si O Si O O O O Si O O O O O Si O O Hf O O O O O O O O Hf Hf O Hf O O Hf O O O O O O O O O Hf Hf Hf Hf Hf Hf Hf O Hf O O O O O Hf Hf Hf Hf O O O Hf O O O Hf O O O Hf O O O O O Hf Hf O O O O Hf O Hf O O Li Li Li O Li O Li O Na O Na Li", "tags": "001010011000010001111111000001010000111000110110110101100110010001101110211221221112112121212112221212111221111211212211222211222212122112121221111111111111", "positions_angstrom": [[4.132, 8.754, 6.099], [2.688, 8.373, 5.397], [8.469, 8.562, 14.03], [7.721, 10.191, 6.46], [5.709, 8.444, 11.256], [3.812, 10.216, 6.707], [1.936, 1.716, 6.217], [4.198, 2.496, 10.426], [3.59, 7.94, 9.799], [5.612, 3.394, 6.811], [0.353, 2.418, 8.307], [10.269, 0.332, 6.813], [8.254, 7.881, 8.634], [9.374, 2.927, 10.489], [8.756, 3.938, 8.069], [3.432, 5.638, 8.517], [9.342, 2.672, 8.9], [2.199, 0.898, 10.994], [9.495, 7.266, 14.181], [6.831, 2.73, 10.693], [0.546, 7.018, 14.647], [5.161, 4.758, 10.764], [5.645, 3.918, 13.318], [3.95, 5.861, 12.862], [0.407, 1.832, 6.769], [3.043, 1.366, 8.486], [9.001, 9.326, 8.617], [4.945, 4.82, 6.387], [0.233, 7.231, 5.718], [8.031, 8.442, 12.446], [9.237, 6.753, 6.157], [1.566, 6.325, 10.24], [8.638, 3.799, 6.442], [2.546, 6.866, 9.142], [3.883, 5.871, 6.962], [1.753, 7.31, 6.244], [2.555, 5.204, 13.491], [7.06, 3.561, 14.128], [4.496, 10.382, 10.074], [9.83, 2.774, 5.941], [2.514, 5.866, 6.067], [5.71, 3.415, 8.415], [0.703, 9.295, 11.944], [1.961, 10.222, 12.229], [7.04, 8.724, 6.241], [7.334, 4.789, 15.137], [9.223, 9.934, 14.19], [8.46, 1.379, 8.422], [5.525, 3.352, 10.029], [8.394, 0.982, 12.016], [4.424, 7.41, 6.987], [7.036, 7.594, 11.502], [5.634, 8.903, 5.437], [5.332, 5.206, 12.336], [8.187, 2.462, 11.562], [9.16, 6.843, 7.78], [8.917, 5.226, 5.729], [3.469, 1.112, 10.008], [7.863, 7.355, 10.109], [3.354, 1.25, 6.918], [6.888, 8.104, 7.762], [2.716, 4.852, 15.065], [7.098, 3.296, 6.145], [4.581, 2.198, 6.406], [8.854, 0.055, 7.572], [1.826, 0.672, 13.528], [3.326, 9.285, 12.122], [1.863, 7.658, 7.864], [8.161, 3.434, 12.904], [6.598, 6.232, 12.281], [4.257, 8.958, 10.831], [8.114, 7.74, 5.494], [9.19, 1.531, 22.549], [7.007, 1.763, 17.003], [5.375, 5.038, 18.742], [6.381, 1.528, 22.599], [9.191, 5.033, 22.546], [8.107, 8.518, 18.878], [1.451, 3.28, 20.787], [3.946, 8.529, 22.55], [5.669, 6.683, 16.901], [0.198, 5.141, 18.451], [1.686, 8.702, 17.13], [10.485, 10.278, 22.176], [1.191, 8.387, 15.202], [4.287, 3.278, 18.43], [3.941, 1.536, 22.545], [5.392, 1.328, 18.231], [7.818, 1.53, 21.076], [2.976, 3.017, 16.917], [3.982, 6.779, 20.59], [2.901, 10.358, 16.968], [9.197, 8.531, 22.549], [5.344, 8.746, 18.159], [2.664, 6.854, 17.073], [3.938, 5.033, 22.55], [6.38, 5.029, 22.6], [3.976, 3.286, 20.59], [6.845, 5.013, 17.224], [5.235, 6.78, 22.176], [6.999, 8.31, 17.0], [2.57, 5.031, 21.074], [9.615, 3.334, 18.504], [9.488, 6.714, 18.556], [4.201, 6.753, 18.39], [6.701, 3.28, 20.786], [10.488, 6.78, 22.171], [6.991, 2.096, 14.9], [7.804, 10.317, 16.982], [8.11, 1.529, 18.881], [0.125, 1.526, 18.859], [9.227, 3.279, 20.592], [1.782, 4.846, 16.876], [1.548, 1.522, 17.429], [7.818, 5.03, 21.075], [4.161, 10.283, 18.554], [9.23, 10.278, 20.592], [1.131, 5.03, 22.597], [8.116, 5.038, 18.961], [9.344, 10.318, 18.403], [1.131, 1.529, 22.603], [6.387, 8.531, 22.601], [6.704, 10.279, 20.784], [5.23, 3.28, 22.174], [2.22, 3.873, 12.686], [7.205, 8.39, 15.023], [6.706, 6.781, 20.789], [5.238, 10.278, 22.174], [1.454, 10.28, 20.787], [3.981, 10.277, 20.593], [0.107, 8.385, 18.332], [9.231, 6.781, 20.589], [0.481, 3.164, 16.903], [2.573, 8.531, 21.076], [2.567, 1.53, 21.076], [2.874, 1.534, 19.008], [2.892, 4.934, 18.759], [1.457, 6.782, 20.782], [8.277, 6.684, 16.957], [10.481, 3.279, 22.176], [0.321, 10.449, 16.892], [7.822, 8.53, 21.077], [1.138, 8.528, 22.599], [2.875, 8.568, 18.958], [1.453, 2.25, 12.495], [9.443, 9.962, 12.016], [8.88, 5.806, 15.278], [8.257, 3.327, 17.072], [8.123, 0.867, 13.842], [0.334, 5.937, 15.84], [0.505, 10.159, 14.562], [5.677, 3.374, 16.905], [3.557, 2.642, 14.412], [1.397, 6.408, 13.39], [2.494, 4.298, 10.462], [1.092, 7.457, 11.623]]}, "structure_after_r2SCAN": {"cell_angstrom": [10.5, 10.5, 28.0], "elements": "Si O Si O O O O O O Si O O Si O O O Si O O O Si O O O Si O O O O O Si O Si Si Si Si Si Si O O O O O Si Si O O O Si O O Si O Si Si O O Si O Si O O O O Si O O O O O Si O O Hf O O O O O O O O Hf Hf O Hf O O Hf O O O O O O O O O Hf Hf Hf Hf Hf Hf Hf O Hf O O O O O Hf Hf Hf Hf O O O Hf O O O Hf O O O Hf O O O O O Hf Hf O O O O Hf O Hf O O Li Li Li O Li O Li O Na O Na Li", "tags": "001010011000010001111111000001010000111000110110110101100110010001101110211221221112112121212112221212111221111211212211222211222212122112121221111111111111", "positions_angstrom": [[4.132, 8.754, 6.099], [2.688, 8.373, 5.397], [8.691, 8.493, 13.927], [7.721, 10.191, 6.46], [5.818, 8.398, 11.205], [3.812, 10.216, 6.707], [1.936, 1.716, 6.217], [4.288, 2.432, 10.426], [3.608, 7.904, 9.83], [5.612, 3.394, 6.811], [0.353, 2.418, 8.307], [10.269, 0.332, 6.813], [8.254, 7.881, 8.634], [9.453, 2.938, 10.472], [8.756, 3.938, 8.069], [3.432, 5.638, 8.517], [9.342, 2.672, 8.9], [2.302, 0.835, 10.988], [9.729, 7.206, 14.084], [6.913, 2.59, 10.645], [0.782, 6.942, 14.536], [5.348, 4.697, 10.743], [5.79, 3.866, 13.295], [4.096, 5.818, 12.768], [0.407, 1.832, 6.769], [3.043, 1.366, 8.486], [9.001, 9.326, 8.617], [4.945, 4.82, 6.387], [0.233, 7.231, 5.718], [8.191, 8.392, 12.37], [9.237, 6.753, 6.157], [1.556, 6.282, 10.205], [8.638, 3.799, 6.442], [2.546, 6.866, 9.142], [3.883, 5.871, 6.962], [1.753, 7.31, 6.244], [2.714, 5.106, 13.32], [7.233, 3.487, 14.038], [4.569, 10.326, 9.985], [9.83, 2.774, 5.941], [2.514, 5.866, 6.067], [5.71, 3.415, 8.415], [0.882, 9.223, 11.95], [2.124, 10.171, 12.232], [7.04, 8.724, 6.241], [7.586, 4.699, 15.031], [9.439, 9.867, 14.096], [8.46, 1.379, 8.422], [5.615, 3.277, 10.019], [8.551, 0.918, 11.944], [4.424, 7.41, 6.987], [7.14, 7.55, 11.482], [5.634, 8.903, 5.437], [5.488, 5.156, 12.3], [8.29, 2.392, 11.5], [9.16, 6.843, 7.78], [8.917, 5.226, 5.729], [3.548, 1.065, 9.977], [7.923, 7.282, 10.084], [3.354, 1.25, 6.918], [6.888, 8.104, 7.762], [2.911, 4.72, 14.882], [7.098, 3.296, 6.145], [4.581, 2.198, 6.406], [8.854, 0.055, 7.572], [1.999, 0.632, 13.527], [3.523, 9.298, 12.132], [1.863, 7.658, 7.864], [8.295, 3.398, 12.8], [6.729, 6.205, 12.295], [4.362, 8.923, 10.796], [8.114, 7.74, 5.494], [9.613, 1.409, 22.372], [7.372, 1.645, 16.855], [5.74, 4.924, 18.61], [6.804, 1.407, 22.422], [9.614, 4.912, 22.37], [8.508, 8.394, 18.72], [1.874, 3.158, 20.61], [4.37, 8.408, 22.373], [6.016, 6.568, 16.771], [0.582, 5.011, 18.31], [2.064, 8.587, 16.943], [10.908, 10.156, 21.999], [1.486, 8.293, 15.049], [4.648, 3.157, 18.26], [4.364, 1.414, 22.368], [5.769, 1.195, 18.07], [8.242, 1.409, 20.899], [3.342, 2.917, 16.743], [4.406, 6.657, 20.413], [3.279, 10.237, 16.787], [9.62, 8.41, 22.373], [5.716, 8.625, 18.047], [3.03, 6.74, 16.897], [4.362, 4.912, 22.374], [6.803, 4.907, 22.423], [4.399, 3.165, 20.413], [7.195, 4.907, 17.104], [5.658, 6.658, 21.999], [7.345, 8.198, 16.886], [2.993, 4.91, 20.897], [9.988, 3.204, 18.322], [9.882, 6.589, 18.358], [4.564, 6.637, 18.223], [7.124, 3.159, 20.61], [10.911, 6.658, 21.994], [7.215, 2.004, 14.774], [8.176, 10.202, 16.844], [8.512, 1.429, 18.714], [0.521, 1.4, 18.677], [9.65, 3.157, 20.416], [2.115, 4.746, 16.727], [1.922, 1.412, 17.237], [8.241, 4.909, 20.899], [4.528, 10.167, 18.376], [9.653, 10.157, 20.415], [1.555, 4.909, 22.42], [8.515, 4.917, 18.795], [9.736, 10.194, 18.223], [1.554, 1.407, 22.426], [6.811, 8.41, 22.424], [7.128, 10.158, 20.607], [5.654, 3.159, 21.997], [2.382, 3.793, 12.497], [7.436, 8.302, 14.921], [7.129, 6.66, 20.612], [5.661, 10.157, 21.997], [1.878, 10.159, 20.611], [4.404, 10.155, 20.416], [0.491, 8.269, 18.146], [9.654, 6.66, 20.413], [0.841, 3.05, 16.731], [2.997, 8.41, 20.899], [2.99, 1.409, 20.9], [3.256, 1.418, 18.824], [3.267, 4.821, 18.592], [1.88, 6.66, 20.605], [8.613, 6.573, 16.803], [10.904, 3.157, 21.999], [0.686, 10.337, 16.709], [8.246, 8.409, 20.9], [1.561, 8.407, 22.422], [3.247, 8.455, 18.782], [1.593, 2.171, 12.444], [9.632, 9.929, 11.928], [9.144, 5.69, 15.104], [8.625, 3.207, 16.892], [8.321, 0.773, 13.748], [0.608, 5.893, 15.768], [0.708, 10.087, 14.543], [6.048, 3.258, 16.792], [3.802, 2.569, 14.245], [1.552, 6.294, 13.259], [2.393, 4.181, 10.235], [1.094, 7.378, 11.577]]}, "run_times": ["melt and quench of 2 cells with the learned potential PET-MAD, 64 runs (156 atoms): 2,222 to 4,991 s each on 4 vCPUs (AMD EPYC, Intel Xeon).", "r²SCAN relaxation, 127 runs (156 atoms): 95 to 758 s each on 16 vCPUs (AMD EPYC, Intel Xeon).", "HSE06 single point, 4 runs (156 atoms): 324 to 595 s each on 16 vCPUs (AMD EPYC, Intel Xeon)."]}